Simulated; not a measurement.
{"formula": "HfZr2Al", "space_group": "P4/mmm", "property": "electric field gradients and quadrupole couplings", "method": {"name": "r²SCAN", "program": "dft", "known_error": "In our tests on 74 crystals, 83 quadrupole couplings of various elements lay typically 10% from the measured ones, and within 25% four times in five, though small ones can be far off."}, "notes": ["The gradients are for atoms at rest. Vzz is the tensor's principal value of largest size. A coupling is the size of eQVzz/h, for the isotope's tabulated quadrupole moment Q (Stone, IAEA, INDC(NDS)-0833, 2021).", "Spin–orbit coupling is left out, which can move the gradients at and beside Hf. In our tests it moved some heavy elements' by next to nothing, and Bi's in Bi₂Se₃ by over half."], "caution": "Some of these results are doubtful; see the notes after them.", "values": {"sites": {"Hf": {"Vzz_1e21_V_per_m2": -3.62, "asymmetry": 0.0, "isotope": "177Hf", "quadrupole_coupling_size_MHz": 295, "highest_NQR_line_MHz": 63.1}, "Zr": {"Vzz_1e21_V_per_m2": 0.25, "asymmetry": 0.43, "isotope": "91Zr", "quadrupole_coupling_size_MHz": 1.06, "highest_NQR_line_MHz": 0.307}, "Al": {"Vzz_1e21_V_per_m2": -0.18, "asymmetry": 0.0, "Vzz_axis": "along c", "isotope": "27Al", "quadrupole_coupling_size_MHz": 0.639, "highest_NQR_line_MHz": 0.192}}}, "structure": {"cell": {"a": 4.359, "c": 4.357}, "sites": [["Hf", "1a", 0, 0, 0], ["Zr", "2e", 0, 0.5, 0.5], ["Al", "1c", 0.5, 0.5, 0]], "relaxed_in": "r²SCAN", "starting_structure": "a calculated one from the Alexandria database"}, "ground_state": {"method": "r²SCAN", "program": "dft", "energy_above_hull_meV_per_atom": 23, "magnetic_order": "none"}, "notes_on_the_results": {"notes": ["By Löwdin's projections, Al's p orbital along the axis of Vzz holds 0.85 electrons, and the two across it 0.85 each on average. These counts move charge from anions to cations, so they compare only between sites with like neighbours, and to about 0.03 electron. In our tests an imbalance of under 0.2 electron followed the gradient poorly.", "At Hf and Zr, a coarser mesh of k-points may change the gradient by up to a quarter, or by 0.04 × 10²¹ V/m² where it is small."]}, "run_times": {"this_property": ["r²SCAN single point with electric field gradients (4 atoms, 11,664 k-points): 16 s on 16 vCPUs (AMD EPYC).", "r²SCAN single point with electric field gradients (4 atoms, 4,394 k-points): 20 s on 4 vCPUs (AMD EPYC).", "r²SCAN single point (4 atoms, 2,592 k-points): 19 s on 4 vCPUs (AMD EPYC).", "Together these used 6.9 vCPU-minutes."]}}